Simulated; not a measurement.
{"formula": "CsEuBr3", "space_group": "Pnma", "property": "refractive index and optical absorption", "method": {"name": "r²SCAN+rVV10 by independent particles, moved to HSE06's gap, without excitons, local fields, phonons or spin–orbit coupling", "program": "dft", "known_error": "We have no test on magnets, and in our tests on 54 other crystals with direct gaps over 1.2 eV, it missed the refractive index measured below the gap by 3% on average."}, "notes": ["The onsets share the error of HSE06's gap. In our tests on three rock-salt chalcogenides of divalent europium, HSE06's gap was 1 to 1.5 eV narrower than the measured one, and we have no test on its other compounds.", "The remaining notes are on the crystal's structure and ground state.", "r²SCAN can make the volume of a compound of divalent Eu 5% too small.", "r²SCAN puts europium's filled 4f states too high, so the real gap may be much wider than r²SCAN's.", "r²SCAN+rVV10 can choose the wrong magnetic order, or give one to a crystal that really has none."], "caution": "Some of these results are doubtful; see the notes after them.", "structure": {"cell": {"a": 8.345, "b": 11.693, "c": 8.01}, "sites": [["Cs", "4c", 0.0612, 0.25, 0.4818], ["Eu", "4a", 0, 0, 0], ["Br", "4c", 0.4924, 0.25, 0.5681], ["Br", "8d", 0.1998, 0.5352, 0.6959]], "relaxed_in": "r²SCAN+rVV10", "starting_structure": "a measured one from the Crystallography Open Database"}, "values": {"refractive_index_at_long_wavelengths": 1.7, "electronic_permittivity": 2.9, "refractive_index_at_589_nm": 1.74, "refractive_index_at_589_nm_by_polarisation": {"along a": 1.74, "along b": 1.74, "along c": 1.73}, "birefringence_at_long_wavelengths": 0.007, "birefringence_at_589_nm": 0.009, "abbe_number": 25, "onset_of_direct_absorption_at_1_per_μm_eV": 3.48, "onset_above_band_gap_eV": 0.16, "onset_of_direct_absorption_at_10_per_μm_eV": 4.17, "direct_absorption_at_589_nm_per_μm": 0, "efficiency_of_an_ideal_solar_cell_0.5_μm_thick_by_direct_absorption_percent": 1.4}, "measured": ["The measured optical gap is 2.9 eV, at an unstated temperature, by diffuse reflectance, on a powder, taken here to be of the form with space group Pnma (Straus et al., arXiv:2207.14330, 2022).", "A measured optical gap includes the effect of vibrations, which usually narrow it, by as much as 1 eV in the widest gaps. The exciton's binding lowers it too, and only some calculations include that. It can lie above a calculated one where the gap is indirect or forbidden, or where it is read from a Tauc plot, which depends on the kind of transition that is assumed."], "ground_state": {"method": "r²SCAN+rVV10", "program": "dft", "energy_above_hull_meV_per_atom": 19, "magnetic_order": "ferromagnetic", "kind_of_order_is_decided_in_this_method": false}, "notes_on_the_results": {"notes": ["Every transition is moved up by 1.98 eV, which makes the least direct gap 3.32 eV, as in HSE06. That is also its band gap.", "The transition across r²SCAN+rVV10's least direct gap, at Γ, is weak: its Kane energy 2|p|²/m is 0.12 eV, as a mean over polarisations (0.16 along a, 0.11 along b and 0.08 along c). That is summed over the 5 transitions within about 0.03 eV of the lowest. No transition at that point up to 3.0 eV higher has a mean Kane energy of 1 eV.", "The polarisations' onsets lie close together: their spread, from where one reaches 1 per μm to where all do, is 0.03 eV.", "Up to 10 eV, the mean ε₂, smoothed, has peaks of 0.83 at 4.2 eV and 4.6 at 9.3 eV.", "The shift exceeds the gap that it corrects, so the strength of the absorption near the edge is uncertain. Where that absorption is strong, the index is uncertain too, even at long wavelengths. In a magnet one shift for all transitions is crude, and those within an ion's own shell, which colour many such crystals, are missing. r²SCAN+rVV10 misplaces the f levels of Eu, so the transitions from or to them are unreliable.", "The remaining notes are on the crystal's structure and ground state.", "The magnetic order is undecided, since the lowest states are too close to rank with confidence.", "The gap depends on the order: in r²SCAN+rVV10 and on the same k-points, another state, with opposed spins and no net moment, has a gap that is 0.08 eV wider."]}, "run_times": {"this_property": ["HSE06 single point with band energies (20 atoms, 12 k-points, bands at 6 k-points, spin-polarised): 61 s on 32 vCPUs (AMD EPYC).", "r²SCAN+rVV10 single point with independent-particle optics, 2 runs (20 atoms, 64 k-points, spin-polarised): 2.2 min (1 k-point for the optics, 83 empty bands) and 26 min (179 empty bands) on 16 vCPUs (AMD EPYC).", "Together these used 8.2 vCPU-hours."]}}